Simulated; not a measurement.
{"material": "amorphous Zr₃₆Ta₃₀Ge₂₂Te₁₂ oxide", "nominal_atomic_percent": {"Ge": 6.98, "O": 68.25, "Ta": 9.52, "Te": 3.81, "Zr": 11.43}, "how_its_cells_were_made": "The learned potential PET-MAD-S 1.6 cooled 6 melts of about 104 atoms (starting temperature 4000 to 4400 K) at 88 to 98 K/ps, with its pressure corrected to DFT's, to 45% of their starting temperature, and then to 300 K in a few ps. VASP, in r²SCAN+rVV10 without spin, then relaxed each glass's atoms and volume at 0 K. Springs kept the hot anions from pairing. So fast a quench leaves more disorder than a real glass has, and the composition may really crystallise or unmix.", "cell": "Number 5 of 6. One cell's values scatter about the glass's.", "atoms_in_the_cell": {"Ge": 8, "O": 71, "Ta": 10, "Te": 3, "Zr": 12}, "structure": {"method": "A learned potential's quench, last relaxed in r²SCAN+rVV10 by our DFT code.", "cubic_cell_side_angstrom": 11.241, "positions_angstrom": {"Ge": [[3.11, 7.04, 7.13], [5.18, 2.35, 8.2], [9.22, 1.39, 4.0], [0.26, 0.38, 0.77], [6.58, 9.01, 7.28], [0.6, 3.29, 10.56], [8.92, 10.67, 10.03], [0.38, 7.65, 10.58]], "O": [[10.92, 1.1, 4.03], [8.84, 0.58, 8.7], [1.93, 0.02, 0.21], [10.71, 4.38, 0.01], [7.38, 7.57, 7.82], [8.22, 8.19, 4.86], [7.61, 7.07, 0.18], [8.76, 4.84, 1.82], [9.95, 7.27, 10.94], [4.28, 1.96, 1.06], [3.21, 3.09, 3.15], [4.38, 4.59, 10.29], [5.89, 9.55, 8.78], [5.62, 4.29, 1.68], [0.08, 2.1, 0.94], [5.09, 7.29, 10.09], [10.88, 2.18, 9.45], [9.12, 2.52, 2.69], [0.34, 7.4, 6.82], [5.16, 7.97, 3.29], [2.02, 1.91, 5.93], [10.94, 1.17, 7.06], [10.63, 10.0, 5.43], [9.31, 8.75, 2.25], [0.51, 9.17, 9.74], [3.41, 6.1, 1.3], [5.31, 2.33, 4.91], [4.87, 11.03, 11.23], [7.44, 10.27, 6.49], [2.54, 8.27, 2.86], [7.31, 6.88, 2.72], [5.12, 11.0, 4.45], [1.13, 6.43, 9.68], [1.6, 4.53, 1.53], [1.6, 0.64, 8.97], [5.63, 3.92, 7.53], [3.55, 10.68, 2.52], [2.87, 8.31, 8.32], [1.37, 4.02, 9.09], [5.52, 8.5, 5.88], [8.34, 1.82, 5.46], [11.06, 8.02, 4.09], [1.26, 10.07, 7.0], [7.59, 11.0, 11.07], [2.18, 5.58, 7.02], [2.13, 5.83, 3.91], [5.96, 1.13, 7.29], [7.6, 2.76, 0.36], [6.43, 1.61, 2.45], [0.49, 3.66, 3.83], [7.17, 3.85, 3.96], [2.82, 7.97, 5.63], [0.57, 10.48, 2.09], [11.01, 3.72, 7.21], [3.46, 2.21, 8.4], [8.49, 11.0, 3.84], [2.28, 2.75, 11.0], [1.04, 7.92, 0.95], [2.03, 10.17, 4.65], [10.98, 6.02, 2.22], [7.16, 5.52, 9.42], [5.46, 1.95, 9.88], [4.95, 5.4, 4.7], [10.29, 10.87, 11.07], [3.65, 10.57, 9.22], [5.83, 8.94, 0.8], [3.12, 8.96, 11.22], [8.77, 9.05, 9.43], [9.72, 6.22, 8.58], [7.25, 5.57, 5.84], [4.7, 6.43, 7.5]], "Ta": [[7.31, 3.58, 2.06], [5.35, 5.68, 9.15], [1.89, 9.95, 8.73], [0.85, 8.58, 5.53], [2.26, 9.65, 1.56], [4.83, 9.31, 10.35], [8.39, 7.13, 9.44], [1.75, 6.4, 2.13], [6.04, 4.17, 5.44], [9.42, 9.26, 4.03]], "Te": [[9.63, 2.2, 7.96], [2.17, 4.0, 4.54], [5.9, 7.14, 1.38]], "Zr": [[4.54, 1.41, 3.13], [3.96, 9.27, 4.26], [0.82, 0.37, 5.43], [10.71, 3.92, 2.01], [9.19, 6.88, 1.57], [6.67, 0.59, 5.56], [6.4, 1.19, 0.34], [3.42, 1.12, 10.35], [3.59, 4.02, 0.92], [0.35, 5.57, 8.0], [1.43, 2.37, 7.84], [6.5, 7.06, 4.72]]}}, "density": {"method": "The volume that VASP's r²SCAN+rVV10 gave after the learned potential's quench.", "known_error": "It was 4% from the measured density (root mean square) in 45 oxide glasses and dense films.", "g_per_cm3": 5.85}, "thermal_conductivity": {"method": "Calculated by the harmonic theory of Allen and Feldman, in r²SCAN+rVV10 without spin, by our plane-wave PAW DFT code. That relaxed the cell's atoms again at its volume, to 0.003 eV/Å, and found its force constants by perturbation theory, at 500 eV and Γ. They were interpolated to 4×4×4 wavevectors, with the long-ranged forces of the Born charges. A mode's diffusivity sums its couplings to the others by the heat flux, and we gave that sum's delta function a Gaussian's standard deviation of 1.1 meV, which is four spacings of the lower half of the modes. The modes have Bose–Einstein statistics, and the structure is frozen at every temperature. Anharmonicity, the long free paths of sound waves, any electrons' heat and a film's interfaces are left out.", "known_error": "It usually reads low, and it failed its check on films. For about 55 bulk oxide glasses at room temperature, it gave a median 0.8 of the measured value, and 0.65 to 1.1 for eight in ten. About a quarter of those were measured as diffusivities, which we multiplied by our own heat capacities. For 19 oxide and nitride films the median was 0.8 too, but that range was 0.5 to 1.6, and it predicted the changes between one laboratory's films no better than assuming none. In–Zn and In–Ga–Zn oxides read 0.45 to 0.75, and no oxide of Hf or Zr could be checked. Other temperatures are nearly unchecked, and the cold values can be much lower still, as Si₃N₄'s was at 100 K.", "at_300_k_w_per_m_k": 0.715, "along_x_y_and_z_at_300_k_w_per_m_k": [0.713, 0.776, 0.655], "by_temperature_w_per_m_k": {"100 K": 0.36, "150 K": 0.496, "200 K": 0.593, "250 K": 0.664, "300 K": 0.715, "400 K": 0.78, "500 K": 0.818, "600 K": 0.841}}, "dielectric_response": {"method": "Perturbation theory in r²SCAN+rVV10 by our DFT code, on a shifted 2×2×2 mesh, with the ions' part from the harmonic modes at Γ. One soft mode can dominate that part in a cell.", "known_error": "These weren't themselves checked against measurements. In 356 oxide cells both constants were a median 2% above those of a method in VASP, whose static constant erred by about 25% against measured oxides. That one was 1.6 to 1.8 times too high for five of nine films with much La or Zr, and only 0.4 to 0.6 of the four highest measured constants, those of Nb₂O₅, SrTa₂O₆, LaLuO₃ and a bismuth borate.", "electronic_dielectric_constant": 4.07, "static_dielectric_constant": 15.7, "mean_born_charges_e": {"Ge": 3.83, "O": -2.29, "Ta": 5.74, "Te": 4.42, "Zr": 5.13}}, "run_times": ["r²SCAN+rVV10 relaxation, perturbation theory with a field and Allen–Feldman sums in our DFT code (104 atoms): 911 s on 16 vCPUs (Intel Xeon)."]}